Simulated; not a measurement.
{"formula": "Cs2LiSrCl5", "space_group": "Cmc2_1", "property": "band gap", "method": {"name": "HSE06, without phonons or spin–orbit coupling, but for the values that name the coupling", "program": "dft"}, "values": {"band_gap_eV": 6.36, "gap_type": "direct", "valence_top_at": "Γ", "conduction_bottom_at": "Γ", "least_direct_gap_eV": 6.36, "band_gap_with_spin_orbit_eV": 6.33}, "structure": {"cell": {"a": 4.403, "b": 18.715, "c": 14.124}, "sites": [["Cs", "4a", 0, 0.1095, 0], ["Cs", "4a", 0, 0.1338, 0.3518], ["Li", "4a", 0, 0.4574, 0.2605], ["Sr", "4a", 0, 0.188, 0.6599], ["Cl", "4a", 0, 0.0341, 0.685], ["Cl", "4a", 0, 0.3005, 0.0276], ["Cl", "4a", 0, 0.3255, 0.2968], ["Cl", "4a", 0, 0.338, 0.6732], ["Cl", "4a", 0, 0.4932, 0.9071]], "relaxed_in": "r²SCAN+rVV10", "starting_structure": "a calculated one from the Alexandria database"}, "ground_state": {"method": "r²SCAN+rVV10", "program": "dft", "energy_above_hull_meV_per_atom": 38, "band_gap_eV": 5.56, "magnetic_order": "none"}, "notes_on_the_results": {"notes": ["The gap with spin–orbit coupling is HSE06's, less the 0.03 eV that the coupling takes from the gap in r²SCAN on this structure."], "on_the_method": {"known_error": "In our tests on 19 halides to which it gave over 6 eV, HSE06 was 2 eV narrower than the measured gap on average."}}, "run_times": {"this_property": ["HSE06 single point with band energies (18 atoms, 10 k-points, bands at 5 k-points): 24 s on 16 vCPUs (Intel Xeon).", "r²SCAN single point, 2 runs (18 atoms): 19 s (20 k-points) and 65 s (80 k-points) on 4 vCPUs (Intel Xeon).", "r²SCAN single point with band energies (18 atoms, 20 k-points, bands at 54 k-points): 23 s on 16 vCPUs (Intel Xeon).", "r²SCAN single point with band energies (18 atoms, 20 k-points, bands at 5 k-points): 23 s on 4 vCPUs (Intel Xeon).", "r²SCAN+SOC single point with band energies (18 atoms, 20 k-points, with a search for the band edges over many further k-points): 2.9 min on 16 vCPUs (Intel Xeon).", "Together these used 65 vCPU-minutes.", "Of these, the runs added for a study of the band edges with spin–orbit coupling (methods run: r²SCAN, r²SCAN+SOC) used 59 vCPU-minutes.", "A calculation may also rest on runs that weren't added for it."]}}